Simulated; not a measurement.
{"property": "segregation of a dopant, solute or vacancy to a planar fault", "host": "Ru", "host_structure": "fcc", "fault": "coherent twin boundary on (1 1 1)", "guest": "V on a site of Ru", "series": ["Guests on sites of Ru at the coherent twin boundary on (1 1 1) in fcc Ru"], "definition": "A segregation energy is that of the cell with the guest at a site, less that with it at the reference, 8.7 Å from the fault's middle. A negative one means that the fault binds the guest.", "method": "r²SCAN, with plane waves and PAW, in a fixed periodic cell of 192 sites, in which the faults lie 17 Å apart and the guest 9.3 Å from its images. The learned potential PET-MAD, which knows no charge, relaxed 15 starts, with the guest or its neighbours pushed off each site. r²SCAN relaxed every atom, from each ideal site, keeping each start's symmetry. The plane waves faded out smoothly about a cutoff of 450 eV, with Gaussian smearing of 0.2 eV, and energies are taken to zero width. It was relaxed on 4×4×1 k-points, and its energy is on 7×7×2. The DFT code's search for lower electronic states ran on each final structure, on the coarser mesh, and included magnetic ones. PBEsol and RPBE repeated the main sites as single points on r²SCAN's structures, at 360 and 360 eV. The structures were scaled by 0.996 for PBEsol and 1.012 for RPBE, which brings the pure host to that functional's own volume. There is no spin–orbit coupling, and no vibration or temperature. Neighbours are listed out to 3.27 Å, or to 1.22 times the nearest one's distance if that is more.", "known_errors": "No segregation energy has been checked directly. The changes that they imply in an intrinsic fault's energy missed their check against four measured alloys of Cu and Ag, with 5 to 10% of solute: all fell, as measured, but the median error was 75% (8 mJ/m²), and the three of Cu fell too far. Wider or longer cells, or denser k-meshes, moved the energies of ten substitutional solutes in nonmagnetic elemental metals by 0.005 eV (5%) on average, and at most by 0.02. Larger cells weren't tried in compounds. A search with three times the starts and no symmetry changed one of 13 cases drawn at random, none of them an interstitial, by over 0.01 eV. That was Ni in TiN, by 0.06, which can leave its site in several directions. A metal's expansion is an estimate, corrected by the finer mesh's stress and a guessed stiffness, and can differ by 0.05 Å from its relaxed structure's.", "doubts": ["Some of these results are doubtful; see the notes after them."], "segregation_energy_on_the_site_nearest_the_fault's_middle_eV": {"r2SCAN": -0.116, "PBEsol": -0.116, "RPBE": -0.106}, "agreement": "The methods agree on the sign. They span 0.01, or 9% of their mean size.", "sites": [{"height_ang": 0.0, "segregation_energy_eV": {"r2SCAN": -0.116, "PBEsol": -0.116, "RPBE": -0.106}, "r2SCAN": {"without_the_guest": {"stacking": "hexagonal", "neighbours_ang": "6 Ru at 2.638, 6 Ru at 2.677", "bader_charge_e": 0.01}, "neighbours_ang": "6 Ru at 2.638, 6 Ru at 2.665", "move_off_the_site_ang": 0.0, "bader_charge_e": 1.18, "segregation_on_the_coarser_mesh_eV": -0.112}}, {"height_ang": -2.14, "segregation_energy_eV": {"r2SCAN": -0.073, "PBEsol": -0.072, "RPBE": -0.064}, "r2SCAN": {"without_the_guest": {"stacking": "cubic", "neighbours_ang": "3 Ru at 2.638, 6 Ru at 2.677, 3 Ru at 2.709", "bader_charge_e": 0.0}, "neighbours_ang": "3 Ru at 2.612, 6 Ru at 2.677, 3 Ru at 2.710", "move_off_the_site_ang": 0.01, "bader_charge_e": 1.16, "segregation_on_the_coarser_mesh_eV": -0.067}}, {"height_ang": -4.36, "segregation_energy_eV": {"r2SCAN": -0.045}, "r2SCAN": {"without_the_guest": {"stacking": "cubic", "neighbours_ang": "3 Ru at 2.661, 6 Ru at 2.677, 3 Ru at 2.709", "bader_charge_e": -0.01}, "neighbours_ang": "3 Ru at 2.649, 6 Ru at 2.668, 3 Ru at 2.718", "move_off_the_site_ang": 0.01, "bader_charge_e": 1.16, "segregation_on_the_coarser_mesh_eV": -0.048}}, {"height_ang": -6.53, "segregation_energy_eV": {"r2SCAN": -0.038}, "r2SCAN": {"without_the_guest": {"stacking": "cubic", "neighbours_ang": "3 Ru at 2.661, 6 Ru at 2.677, 3 Ru at 2.682", "bader_charge_e": 0.01}, "neighbours_ang": "3 Ru at 2.643, 6 Ru at 2.672, 3 Ru at 2.680", "move_off_the_site_ang": 0.01, "bader_charge_e": 1.17, "segregation_on_the_coarser_mesh_eV": -0.04}}, {"height_ang": -8.72, "role": "the reference", "stands_at_eV": 0.0, "r2SCAN": {"without_the_guest": {"stacking": "cubic", "neighbours_ang": "6 Ru at 2.677, 6 Ru at 2.682", "bader_charge_e": 0.0}, "neighbours_ang": "12 Ru at 2.673", "move_off_the_site_ang": 0.0, "bader_charge_e": 1.16}}], "change_in_the_fault's_energy_for_each_percent_of_those_sites_mJ_per_m2": {"about": "It's an estimate for dilute guests spread at random, with no segregation. One part sums the energies on the 5 atomic planes of Ru nearest the fault, and is uncertain by about 4.9, from the reference alone. The other is from the fault's own stress, as each per cent changes the lattice by −0.007%, taken as alike along all axes.", "r2SCAN": -8.8, "its_parts": {"from_the_sites": -9.1, "from_the_lattice": 0.3}}, "relaxation_volume_at_the_reference_from_the_cell's_pressure_r2SCAN_ang3": -0.3, "clean_fault_r2SCAN": {"energy_mJ_per_m2": -252, "expansion_along_the_normal_ang": -0.04, "volume_for_each_site_ang3": 13.53}, "perfect_crystal_r2SCAN": {"space_group": "Fm-3m (225)", "unstrained_cell_to_which_the_indices_refer": {"a_ang": 3.786, "b_ang": 3.786, "c_ang": 3.786, "alpha": 90.0, "beta": 90.0, "gamma": 90.0}, "bulk_modulus_at_fixed_shape_and_sites_GPa": 332}, "structures_r2SCAN": {"about": "The atoms are those nearest the guest, in Å from it, with z along the fault's normal.", "cell_ang": [[8.031, -4.636, 0.0], [0.0, 9.273, 0.0], [0.0, 0.0, 34.883]], "at_a_height_of_0.0_ang": ["V 0.000 0.000 0.000", "Ru -1.338 0.772 -2.138", "Ru -1.338 0.772 2.138", "Ru 0.000 -1.544 -2.138", "Ru 0.000 -1.544 2.138", "Ru 1.338 0.772 -2.138", "Ru 1.338 0.772 2.138", "Ru 1.327 2.311 0.000", "Ru 2.665 -0.007 0.000", "Ru -1.338 -2.305 0.000", "Ru 1.338 -2.305 0.000", "Ru -2.665 -0.007 0.000", "Ru -1.327 2.311 0.000", "Ru -2.668 -1.540 -2.136", "Ru -2.668 -1.540 2.136", "Ru 2.668 -1.540 -2.136", "Ru 2.668 -1.540 2.136", "Ru 0.000 3.081 -2.136", "Ru 0.000 3.081 2.136", "Ru -2.679 3.091 -2.131", "Ru -2.679 3.091 2.131", "Ru 1.337 -3.865 -2.131", "Ru 1.337 -3.865 2.131", "Ru -1.333 -0.770 -4.364", "Ru -1.333 -0.770 4.364", "Ru 0.000 1.540 -4.364", "Ru 0.000 1.540 4.364", "Ru 1.333 -0.770 -4.364", "Ru 1.333 -0.770 4.364", "Ru -4.014 -2.318 0.000"], "at_the_reference": ["V 0.000 0.000 0.000", "Ru 1.336 2.313 0.000", "Ru 2.671 0.000 0.000", "Ru -1.336 -2.313 0.000", "Ru 1.336 -2.313 0.000", "Ru -2.671 0.000 0.000", "Ru -1.336 2.313 0.000", "Ru 1.334 0.770 -2.186", "Ru -1.334 -0.770 2.186", "Ru 1.334 -0.770 2.186", "Ru 0.000 -1.541 -2.186", "Ru 0.000 1.541 2.186", "Ru -1.334 0.770 -2.186", "Ru 2.669 1.541 2.185", "Ru -2.669 -1.541 -2.185", "Ru 0.000 -3.081 2.185", "Ru 2.669 -1.541 -2.185", "Ru -2.669 1.541 2.185", "Ru 0.000 3.081 -2.185", "Ru 1.334 0.770 4.360", "Ru -1.334 -0.770 -4.360", "Ru 0.000 -1.541 4.360", "Ru 1.334 -0.770 -4.360", "Ru -1.334 0.770 4.360", "Ru 0.000 1.541 -4.360", "Ru 4.015 2.318 0.000", "Ru 0.000 4.636 0.000", "Ru 4.015 -2.318 0.000", "Ru -4.014 -0.774 2.192", "Ru 2.678 3.089 -2.192"]}, "notes_on_the_results": {"doubts": ["The two farthest sites differ by 0.038 eV, or 33% of the largest energy near the fault, so the reference is that uncertain."]}, "run_times": ["r²SCAN relaxation of the perfect crystal, in the DFT code (1 atoms): 14 s on 8 vCPUs (AMD EPYC).", "r²SCAN relaxation of a fault, with single points of it and of the perfect crystal, in the DFT code (16 atoms): 452 s on 16 vCPUs (AMD EPYC).", "a search of a guest's sites and forms on the learned potential PET-MAD (192 atoms): 101 s on 16 vCPUs (AMD EPYC).", "r²SCAN runs of the wide cell without a guest, in the DFT code, 2 runs (192 atoms): 181 to 582 s each on 16 vCPUs (AMD EPYC).", "r²SCAN relaxation and single point of a guest at one site, in the DFT code (192 atoms): 3,693 s on 32 vCPUs (AMD EPYC 9755).", "r²SCAN relaxation and single point of a guest at one site, in the DFT code, 5 runs (192 atoms): 67 to 104 s each on one H100.", "PBEsol search for the perfect crystal's volume, in the DFT code (1 atoms): 8 s on 8 vCPUs (AMD EPYC).", "PBEsol single points on r²SCAN's structures, in the DFT code, 3 runs (192 atoms): 1,156 to 2,793 s each on 16 vCPUs (AMD EPYC 9755).", "RPBE search for the perfect crystal's volume, in the DFT code (1 atoms): 7 s on 8 vCPUs (AMD EPYC).", "RPBE single points on r²SCAN's structures, in the DFT code, 3 runs (192 atoms): 1,100 to 2,761 s each on 16 vCPUs (AMD EPYC, Intel Xeon 6975P-C)."]}